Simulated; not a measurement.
{"formula": "ZrNbS4", "space_group": "P2/m", "property": "one free layer's structure and bands, and the energy to peel it off the crystal", "method": {"name": "r²SCAN+rVV10", "program": "dft", "known_error": "In our tests its exfoliation energies lay within the wide scatter of measurements for three crystals and 35% under the one measurement for a fourth, and of gapless layers only graphene has been compared, whose work function it put 0.3 eV too low."}, "notes": ["The layer's values leave out spin–orbit coupling.", "The shortest contact between the crystal's layers is S–S.", "The layer was relaxed with about 14 Å of vacuum between its images, keeping its symmetry, and wasn't tested for distortions or unstable vibrations. Its cell is converged to about 0.3% by its stress, with any steps made between relaxations in fixed cells.", "The space group and the ground state are the bulk crystal's, as are the sizes of the errors in the later notes, though their warnings about the method hold for the layer too."], "caution": "Some of these results are doubtful; see the notes after them.", "structure": {"free_layer": {"layer_group_in_its_standard_setting": "p2/m11", "cell": {"a": 3.504, "b": 6.12, "gamma": 90.0}, "columns": ["element", "x", "y", "height_Å"], "atoms": [["Zr", 0.0, 0.0, 0.0], ["Nb", 0.5, 0.5, 0.0], ["S", 0.5, 0.8232, -1.502], ["S", 0.0, 0.3407, -1.484], ["S", 0.0, 0.6593, 1.484], ["S", 0.5, 0.1768, 1.502]], "relaxed_in": "r²SCAN+rVV10"}, "bulk_crystal": {"cell": {"a": 6.12, "b": 3.504, "c": 6.332, "beta": 108.05}, "sites": [["Zr", "1a", 0, 0, 0], ["Nb", "1e", 0.5, 0.5, 0], ["S", "2m", 0.2614, 0, 0.7536], ["S", "2n", 0.2573, 0.5, 0.2494]], "relaxed_in": "r²SCAN+rVV10", "starting_structure": "a calculated one from the Alexandria database"}}, "values": {"exfoliation_energy_meV_per_Å2": 19.5, "exfoliation_energy_meV_per_atom": 70, "exfoliation_energy_from_a_better_stacking_meV_per_Å2": 21.8, "layer_band_gap_eV": 0.0, "layer_states_at_fermi_level_per_eV_per_atom": 0.4, "layer_work_function_eV": 5.51, "layer_magnetic_order": "none", "layer_thickness_between_outermost_nuclei_Å": 3.0, "layer_strain_when_freed_percent": 0.0, "layer_spacing_in_the_crystal_Å": 6.02, "shortest_contact_between_layers_Å": 3.61}, "ground_state": {"method": "r²SCAN+rVV10", "program": "dft", "energy_above_hull_meV_per_atom": 72, "magnetic_order": "none"}, "notes_on_the_results": {"notes": ["By an estimate from runs of rigid layers, the crystal would gain 2.2 meV/Å² by sliding its layers to another stacking.", "The remaining notes are on the crystal's structure and ground state.", "Another structure of this formula, one built by analogy in space group C2/m, lies 7 meV per atom below the crystal."]}, "run_times": {"this_property": ["r²SCAN+rVV10 single point, 11 runs (6 atoms): from 11 s to 20 s (both of those: 1,584 k-points) on 16 vCPUs, summing to 2.6 min.", "r²SCAN+rVV10 single point, 2 runs (6 atoms, 144 k-points, cell with vacuum): 31 to 32 s each on 4 vCPUs (Intel Xeon).", "r²SCAN+rVV10 relaxation in a fixed cell, 3 runs (6 atoms, 144 k-points, cell with vacuum, 4 steps): 7 to 9 s each on 16 vCPUs (AMD EPYC), summing to 24 s.", "r²SCAN+rVV10 single point with band energies (6 atoms, 144 k-points, bands at 182 k-points, cell with vacuum): 9 s on 16 vCPUs (AMD EPYC).", "Together these used 54 vCPU-minutes."]}}